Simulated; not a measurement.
{"formula": "Cu10Al3", "space_group": "P6_3/m", "property": "relaxed structure and formation energy", "method": {"name": "r²SCAN", "program": "dft", "known_error": "On alloys and other crystals with few anions or none in our tests, it missed measured formation enthalpies by 0.05 eV per atom and volumes by 1.5% on average. Its competing phases and elements may have used any of our builds. Put on one zero, their energies agreed within 0.13 meV per atom in nine of ten, but about one magnetic run in fifty ended in another state."}, "notes": ["A learned potential took the relaxation's first steps, and DFT finished it. No distortion of lower symmetry was looked for, except any that an order of spins or orbitals brings, so the crystal may be unstable against one.", "The hull is built from a list of measured and predicted phases of these elements, in the same method. Most of those were relaxed by a learned potential and then loosely by DFT, which in a few left the potential's cell as it was.", "In our tests the cohesive energies of 22 transition metals missed by 0.4 eV per atom on average, and a compound carries its elements' errors in proportion.", "The states at the Fermi level are averaged over about 0.1 eV.", "A label such as Cu1 counts that element's sites, in the structure's order.", "The formation energy is relative to fcc Cu and fcc Al.", "Our list of phases has no other structure of this formula, so none was compared."], "structure": {"cell": {"a": 9.273, "c": 4.187}, "sites": [["Cu", "2c", "1/3", "2/3", 0.25], ["Cu", "6h", 0.0242, 0.4355, 0.25], ["Cu", "6h", 0.1778, 0.0508, 0.25], ["Cu", "6h", 0.488, 0.2821, 0.25], ["Al", "6h", 0.104, 0.743, 0.25]], "relaxed_in": "r²SCAN", "before_relaxation": {"source": "a guess, made by putting other elements into another crystal's structure, and relaxing or resizing it with learned potentials", "space_group": "P6_3/m", "cell": {"a": 9.269, "c": 4.194}, "sites": [["Cu", "2c", "1/3", "2/3", 0.25], ["Cu", "6h", 0.0242, 0.4351, 0.25], ["Cu", "6h", 0.1789, 0.052, 0.25], ["Cu", "6h", 0.4874, 0.2825, 0.25], ["Al", "6h", 0.1042, 0.7424, 0.25]]}}, "values": {"formation_energy_eV_per_atom": -0.188, "energy_above_hull_meV_per_atom": 0, "cohesive_energy_eV_per_atom": 4.01, "band_gap_eV": 0.0, "states_at_fermi_level_per_eV_per_atom": 0.31, "unenhanced_sommerfeld_coefficient_mJ_per_K2_per_mol_of_atoms": 0.73, "density_g_per_cm3": 7.63, "volume_Å3_per_atom": 11.99, "magnetic_order": "none", "dimensions_of_bonding": 3, "is_polar": false, "nearest_neighbours_Å": {"Cu–Al": 2.55, "Cu–Cu": 2.55}, "neighbours": {"Cu1": "3 Al at 2.55 Å and 9 Cu (6 at 2.56 and 3 at 2.58 Å) [anticuboctahedron]", "Cu2": "8 Cu (4 at 2.56 and 4 at 2.58 Å) and 4 Al (3 at 2.56 and 1 at 2.57 Å) [anticuboctahedron]", "Cu3": "8 Cu at 2.55 to 2.59 Å and 4 Al (3 at 2.58 and 1 at 2.59 Å) [anticuboctahedron]", "Cu4": "3 Al (2 at 2.56 and 1 at 2.59 Å) and 9 Cu (6 at 2.56, 2 at 2.58 and 1 at 2.59 Å) [anticuboctahedron]", "Al": "12 Cu at 2.55 to 2.59 Å [anticuboctahedron]"}, "shortest_distances_of_other_pairs_Å": {"Al–Al": 3.65}, "lowest_mixture_of_other_formulas": [{"formula": "Cu3Al", "space_group": "Pmmn", "share_of_atoms": 0.615, "formation_energy_eV_per_atom": -0.199, "structure_is_from": "the Materials Project"}, {"formula": "Cu4Al", "space_group": "P2_1/m", "share_of_atoms": 0.385, "formation_energy_eV_per_atom": -0.162, "structure_is_by_analogy": true}], "energy_above_that_mixture_meV_per_atom": -3}, "notes_on_the_results": {"notes": ["The relaxed crystal is itself among the listed phases, one built by analogy with a form of Au₁₀In₃.", "No lower state came from starting with parallel spins."]}, "run_times": {"relaxation_and_ground_state": ["The learned potential PET-MAD, first guess at the structure, which DFT may not use (26 atoms): 14 s on 4 vCPUs (AMD EPYC).", "r²SCAN single point, 2 runs (26 atoms): 23 s (144 k-points, light settings) and 35 s (54 k-points, spin-polarised) on 4 vCPUs (Intel Xeon).", "r²SCAN single point, 3 runs (26 atoms): from 12 s (144 k-points, spin-polarised, light settings) to 21 s (324 k-points) on 16 vCPUs (Intel Xeon), summing to 51 s.", "r²SCAN relaxation (26 atoms, 144 k-points, 4 steps): 26 s on 16 vCPUs (Intel Xeon).", "r²SCAN single point with band energies (26 atoms, 250 k-points, bands at 109 k-points): 39 s on 16 vCPUs (Intel Xeon).", "Together these used 36 vCPU-minutes."]}}